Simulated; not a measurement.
{"formula": "RbLaO2", "space_group": "P6_3/mmc", "property": "refractive index and optical absorption", "method": {"name": "r²SCAN by independent particles, moved to HSE06's gap, without excitons, local fields, phonons or spin–orbit coupling", "program": "dft", "known_error": "In our tests on 54 crystals with direct gaps over 1.2 eV, it missed the refractive index measured below the gap by 3% on average, while Abbe numbers were about a quarter too high, and absorption near the edge was often only half the measured."}, "notes": ["r²SCAN misplaces the f levels of La, so the transitions from or to them are unreliable.", "The remaining notes are on the crystal's structure and ground state.", "The gap in r²SCAN is typically 20 to 30% too narrow, by our tests."], "structure": {"cell": {"a": 3.732, "c": 13.098}, "sites": [["Rb", "2c", "1/3", "2/3", 0.25], ["La", "2a", 0, 0, 0], ["O", "4f", "1/3", "2/3", 0.5913]], "relaxed_in": "r²SCAN", "starting_structure": "a calculated one from the Alexandria database"}, "values": {"refractive_index_at_long_wavelengths": 1.86, "electronic_permittivity": 3.44, "refractive_index_at_589_nm": 1.89, "refractive_index_at_589_nm_by_polarisation": {"across c": 1.92, "along c": 1.83}, "birefringence_at_long_wavelengths": 0.079, "birefringence_at_589_nm": 0.086, "abbe_number": 36, "onset_of_direct_absorption_at_1_per_μm_eV": 5.09, "onset_above_band_gap_eV": 0.12, "onset_of_direct_absorption_at_10_per_μm_eV": 5.53, "direct_absorption_at_589_nm_per_μm": 0, "efficiency_of_an_ideal_solar_cell_0.5_μm_thick_by_direct_absorption_percent": 0.0}, "ground_state": {"method": "r²SCAN", "program": "dft", "energy_above_hull_meV_per_atom": 0, "magnetic_order": "none"}, "notes_on_the_results": {"notes": ["Every transition is moved up by 0.95 eV, which makes the least direct gap 5.03 eV, as in HSE06. The band gap in HSE06 is 4.96 eV, and without phonons nothing is absorbed between the two.", "The transition across r²SCAN's least direct gap, at M, is weak: its Kane energy 2|p|²/m is 0.31 eV, as a mean over polarisations (0.47 across c and 0.00 along c). The first transition at that point whose mean Kane energy is 1 eV or more lies 0.94 eV higher.", "Some polarisation reaches 1 per μm at 5.06 eV, and at 5.22 eV all of them do, a spread of 0.16 eV. By axis, it is first reached at 5.06 eV across c and 5.22 eV along c.", "Up to 12 eV, the mean ε₂, smoothed by 0.1 eV, has peaks of 2.2 at 6.0 eV, 4.3 at 7.7 eV and 5.1 at 9.8 eV.", "The onsets share the error of HSE06's gap. In our tests on crystals other than halides to which it gave 4 to 6 eV, HSE06 missed 14 measured band gaps by 0.4 eV on average, nearly always too narrow, and 28 edges of absorption by as much, either way."]}, "run_times": {"this_property": ["HSE06 single point with band energies (8 atoms, 50 k-points, bands at 5 k-points): 16 s on 16 vCPUs (Intel Xeon).", "r²SCAN single point with independent-particle optics (8 atoms, 192 k-points, 88 bands, k·p interpolation between the k-points): 26 s on 4 vCPUs (Intel Xeon).", "r²SCAN single point with independent-particle optics (8 atoms, 192 k-points, 1 k-point for the optics, 41 empty bands): 9 s on 4 vCPUs (Intel Xeon).", "Together these used 6.6 vCPU-minutes."]}}